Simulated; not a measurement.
{"formula": "Ca2RhGa", "space_group": "R3m", "property": "electric field gradients and quadrupole couplings", "method": {"name": "r²SCAN+rVV10", "program": "dft", "known_error": "In our tests on 74 crystals, 83 quadrupole couplings of various elements lay typically 10% from the measured ones, and within 25% four times in five, though small ones can be far off."}, "notes": ["The gradients are for atoms at rest. Vzz is the tensor's principal value of largest size. A coupling is the size of eQVzz/h, for the isotope's tabulated quadrupole moment Q (Stone, IAEA, INDC(NDS)-0833, 2021). A site's number counts its element's sites in the structure's order."], "caution": "Some of these results are doubtful; see the notes after them.", "structure": {"cell": {"a": 4.215, "c": 21.9}, "sites": [["Ca", "3a", 0, 0, 0], ["Ca", "3a", 0, 0, 0.1751], ["Rh", "3a", 0, 0, 0.4204], ["Ga", "3a", 0, 0, 0.7544]], "relaxed_in": "r²SCAN+rVV10", "starting_structure": "a calculated one from the Alexandria database"}, "values": {"sites": {"Ca1": {"Vzz_1e21_V_per_m2": 0.07, "asymmetry": 0.0, "isotope": "43Ca", "quadrupole_coupling_size_MHz": 0.072, "highest_NQR_line_MHz": 0.015}, "Ca2": {"Vzz_1e21_V_per_m2": 0.03}, "Rh": {"Vzz_1e21_V_per_m2": 3.12, "asymmetry": 0.0}, "Ga": {"Vzz_1e21_V_per_m2": 11.4, "asymmetry": 0.0, "Vzz_axis": "along c", "isotope": "69Ga", "quadrupole_coupling_size_MHz": 47.3, "highest_NQR_line_MHz": 23.7}}}, "ground_state": {"method": "r²SCAN+rVV10", "program": "dft", "energy_above_hull_meV_per_atom": 62, "magnetic_order": "none"}, "notes_on_the_results": {"notes": ["By Löwdin's projections, Ga's p orbital along the axis of Vzz holds 0.85 electrons, and the two across it 0.81 each on average. These counts move charge from anions to cations, so they compare only between sites with like neighbours, and to about 0.03 electron. In our tests an imbalance of under 0.2 electron followed the gradient poorly.", "At Ca1, Ca2 and Rh, a coarser mesh of k-points may change the gradient by up to a quarter, or by 0.04 × 10²¹ V/m² where it is small.", "At Ca2 the asymmetry comes out as 0.00, and 43Ca's coupling and highest NQR line as 0.031 and 0.007 MHz. Only Vzz is given as a value, and it shows only that the gradient is near zero, since in a metal so small a one may be mostly the k-mesh's noise."]}, "run_times": {"this_property": ["r²SCAN+rVV10 single point with electric field gradients, 2 runs (4 atoms): 14 s (4,000 k-points) and 46 s (10,584 k-points) on 16 vCPUs (Intel Xeon).", "r²SCAN+rVV10 single point (4 atoms, 2,048 k-points): 43 s on 4 vCPUs (Intel Xeon).", "Together these used 19 vCPU-minutes."]}}